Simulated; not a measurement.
{"formula": "Sr3CoRuO6", "space_group": "C2/c", "property": "magnetic ground state among collinear orders", "method": {"name": "r²SCAN+U (U = 2.3 eV on Co)", "program": "dft", "known_error": "On oxides and halides with a U in our tests, it told rightly whether a magnet has a net moment or is an antiferromagnet in 158 of 184, missed measured ordered moments by 0.3 μB on average, and gave an order to 10 of 11 that really have none. Its competing phases and elements may have used one too. Put on one zero, their energies agreed within 0.13 meV per atom in nine of ten, but about one magnetic run in fifty ended in another state."}, "notes": ["The moments are spins alone, and a site's is that within a sphere whose radius is about 0.4 of its atom's shortest bond. That holds only a third to three quarters of a 4d or 5d ion's spin.", "A label such as O3 counts that element's sites, in the structure's order."], "caution": "Some of these results are doubtful; see the notes after them.", "structure": {"cell": {"a": 9.112, "b": 9.638, "c": 6.797, "beta": 92.64}, "sites": [["Sr", "4e", 0, 0.1148, 0.25], ["Sr", "8f", 0.1832, 0.4323, 0.3898], ["Co", "4e", 0, 0.7638, 0.25], ["Ru", "4c", 0.25, 0.25, 0], ["O", "8f", 0.0696, 0.3484, 0.0548], ["O", "8f", 0.1223, 0.0869, 0.9082], ["O", "8f", 0.2144, 0.3141, 0.7143]], "relaxed_in": "r²SCAN+U (U = 2.3 eV on Co)", "starting_structure": "a calculated one from the Materials Project"}, "values": {"magnetic_order": "antiferromagnetic", "kind_of_order_is_decided_in_this_method": true, "net_moment_μB_per_formula_unit": 0.0, "site_moments_μB": {"Co": [2.6, -2.6], "Ru": [1.09, -1.09], "O3": [0.07, -0.07], "O1": [0.17, -0.17], "O2": [0.08, -0.08]}, "list_of_orders": [{"order": "the ground state's order (spins opposed in none of the Co–Ru pairs at 2.78 Å, half at 5.51 Å and none of the Ru–Ru pairs at 5.56 Å)", "energy_meV_per_magnetic_atom": -2.0}, {"order": "spins opposed in none of the Co–Ru pairs at 2.78 Å, all at 5.51 Å and none of the Ru–Ru pairs at 5.56 Å", "energy_meV_per_magnetic_atom": -0.3}, {"order": "parallel spins", "energy_meV_per_magnetic_atom": 0}, {"order": "Co opposed to Ru (spins opposed in all of the Co–Ru pairs at 2.78 Å, all at 5.51 Å and none of the Ru–Ru pairs at 5.56 Å)", "energy_meV_per_magnetic_atom": 14.5}]}, "ground_state": {"method": "r²SCAN+U", "program": "dft", "energy_above_hull_meV_per_atom": 0}, "notes_on_the_results": {"notes": ["By their coarse meshes of k-points, the list's energies can be several meV off.", "The crystal's relaxation began in space group P-1 with 22 atoms in the primitive cell, and ended within 0.03 Å of the higher symmetry of space group C2/c.", "Spins are parallel out to 2.78 Å, and opposed in half of the Co–Ru pairs at 5.51 Å and in none of the Ru–Ru pairs at 5.56 Å. The spins form alternating (1 1 −1) layers, 4.8 Å apart.", "This is the lowest state found from 11 collinear starts. The list's distances and energies, per Co or Ru atom, are from rougher runs with fewer k-points, on the structure relaxed from parallel spins. With the two compared states relaxed and with the full k-points, this state lies 2.0 meV per Co or Ru atom below parallel spins. The list leaves out further states, from +6.7 up.", "The electrons with a U may settle in several states, and this is the lowest that a search found in this cell.", "The crystal has moments on Ru, which has no U, and in our tests on such compounds the gap in r²SCAN+U was typically a third of HSE06's.", "The ground state leaves out spin–orbit coupling, which is strong on Ru, and can change or remove the moments, and with them the order and any gap."]}}